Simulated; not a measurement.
{"series": "Loss of NH2 from Ga(NH2)ₙMe₃₋ₙ as a radical, in the gas", "what_changes": "the number of NH2 ligands, n", "about": "These values are gathered from the members' own records, and the series may have further members that aren't given here. A pair of members is compared in the methods that have both. The methods disagree on it if two put it in opposite orders, each by more than any stated margin, and it's otherwise too close to tell if one is within that margin. Signs are counted likewise. A percentage is null where the mean size is within the margin. Agreement between methods doesn't show that they're right.", "quantities": [{"quantity": "the reaction's enthalpy at 298 K, in kJ/mol", "methods_and_checks": ["Single points, in Gaussian bases, on PBE0-D3(BJ) structures, with shared vibrational and spin–orbit terms. CCSD(T) is in a triple-zeta basis, with MP2's correction to quadruple zeta. A member may never have been made. The check that follows covers only the members that are marked as within it. On 36 measured main-group bond enthalpies (nearly all to H, halogens or alkyls, and none of them to Ga or In), ωB97M-V is off by a mean of 10 kJ/mol (3.1%), and passes the marks that were set beforehand."], "members": [{"member": "GaMe2(NH2)", "ωB97M-V": 390.3, "PBE0-D3(BJ)": 378.4, "r²SCAN-D4": 371.2, "ωB97M(2)": 397.8, "CCSD(T)": 395.8}, {"member": "GaMe(NH2)2", "note": "In PBE0-D3(BJ), GaMe(NH2)2 keeps 1 stray imaginary mode, of up to 85i cm⁻¹, which pushing the atoms that way didn't remove.", "ωB97M-V": 379.6, "PBE0-D3(BJ)": 367.2, "r²SCAN-D4": 357.5, "ωB97M(2)": 384.9, "CCSD(T)": 383.6}, {"member": "Ga(NH2)3", "ωB97M-V": 374.0, "PBE0-D3(BJ)": 361.3, "r²SCAN-D4": 349.3, "ωB97M(2)": 379.3, "CCSD(T)": 378.9}], "agreement": {"margin": 4.0, "all methods": {"on_each_member's_sign": {"agree": 3, "disagree": 0}, "on_each_pair's_order": {"agree": 3, "disagree": 0}}, "PBE0-D3(BJ) against ωB97M-V": {"on_each_member's_sign": {"agree": 3, "disagree": 0}, "on_each_pair's_order": {"agree": 3, "disagree": 0}, "mean_difference": -12.3, "mean_absolute_difference_as_percent_of_the_mean_size": 3.2, "mean_absolute_difference_in_changes_between_members_as_percent_of_their_mean_size": 4.9}, "r²SCAN-D4 against ωB97M-V": {"on_each_member's_sign": {"agree": 3, "disagree": 0}, "on_each_pair's_order": {"agree": 3, "disagree": 0}, "mean_difference": -22.0, "mean_absolute_difference_as_percent_of_the_mean_size": 5.8, "mean_absolute_difference_in_changes_between_members_as_percent_of_their_mean_size": 34.4}, "ωB97M(2) against ωB97M-V": {"on_each_member's_sign": {"agree": 3, "disagree": 0}, "on_each_pair's_order": {"agree": 3, "disagree": 0}, "mean_difference": 6.03, "mean_absolute_difference_as_percent_of_the_mean_size": 1.6, "mean_absolute_difference_in_changes_between_members_as_percent_of_their_mean_size": 13.5}, "CCSD(T) against ωB97M-V": {"on_each_member's_sign": {"agree": 3, "disagree": 0}, "on_each_pair's_order": {"agree": 3, "disagree": 0}, "mean_difference": 4.8, "mean_absolute_difference_as_percent_of_the_mean_size": 1.3, "mean_absolute_difference_in_changes_between_members_as_percent_of_their_mean_size": 9.2}}}, {"quantity": "the length of the bond that breaks, in Å", "methods_and_checks": ["Relaxed in PBE0-D3(BJ), in the DFT code. On 33 measured gas-phase bond lengths, PBE0-D3(BJ) is off by a mean of 0.009 Å (0.5%), and passes the marks that were set beforehand."], "members": [{"member": "GaMe2(NH2)", "PBE0-D3(BJ)": 1.816}, {"member": "GaMe(NH2)2", "PBE0-D3(BJ)": 1.812}, {"member": "Ga(NH2)3", "PBE0-D3(BJ)": 1.816}]}]}